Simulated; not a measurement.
{"formula": "RbCaBi", "space_group": "P4/nmm", "property": "refractive index and optical absorption", "method": {"name": "r²SCAN+rVV10 by independent particles, moved to HSE06's gap, without excitons, local fields, phonons or spin–orbit coupling", "program": "dft", "known_error": "In our tests on 54 crystals with direct gaps over 1.2 eV, it missed the refractive index measured below the gap by 3% on average, while Abbe numbers were about a quarter too high, and absorption near the edge was often only half the measured."}, "notes": ["If p, d or f levels of Bi form a band edge, spin–orbit coupling mixes them, which can shrink the spread between polarisations.", "The onsets share the error of HSE06's gap. In our tests on 56 compounds of Tl, Pb or Bi, HSE06 without spin–orbit coupling missed the measured gap by 0.5 eV on average, and was usually too wide.", "The remaining notes are on the crystal's structure and ground state.", "Without spin–orbit coupling, the gap in r²SCAN+rVV10 of a compound of Pb, Bi or Po can be far wider than the real one, as it is in PbTe and Bi₂Te₃.", "With spin–orbit coupling a gap in r²SCAN+rVV10 is usually too narrow, so it needn't be nearer the real one than the gap without."], "caution": "Some of these results are doubtful; see the notes after them.", "structure": {"origin_choice": 2, "cell": {"a": 5.421, "c": 8.583}, "sites": [["Rb", "2c", 0.25, 0.25, 0.3636], ["Ca", "2a", 0.75, 0.25, 0], ["Bi", "2c", 0.25, 0.25, 0.7991]], "relaxed_in": "r²SCAN+rVV10", "starting_structure": "a calculated one, made by putting other elements into a structure from the Materials Project or the Crystallography Open Database and relaxing it with the learned potential PET-OMat"}, "values": {"refractive_index_at_long_wavelengths": 2.61, "electronic_permittivity": 6.81, "refractive_index_at_589_nm": 3.28, "refractive_index_at_589_nm_by_polarisation": {"across c": 3.21, "along c": 3.41}, "birefringence_at_long_wavelengths": 0.034, "birefringence_at_589_nm": 0.206, "abbe_number": null, "onset_of_direct_absorption_at_1_per_μm_eV": 1.67, "onset_above_band_gap_eV": 0.18, "onset_of_direct_absorption_at_10_per_μm_eV": 2.31, "direct_absorption_at_589_nm_per_μm": 4.8, "efficiency_of_an_ideal_solar_cell_0.5_μm_thick_by_direct_absorption_percent": 25.0}, "ground_state": {"method": "r²SCAN+rVV10", "program": "dft", "energy_above_hull_meV_per_atom": 0, "magnetic_order": "none"}, "notes_on_the_results": {"notes": ["Every transition is moved up by 0.08 eV, which makes the least direct gap 1.63 eV, as in HSE06. The band gap in HSE06 is 1.49 eV, and without phonons nothing is absorbed between the two.", "The transition across r²SCAN+rVV10's least direct gap, at Γ, is allowed: its Kane energy 2|p|²/m is 5.09 eV, as a mean over polarisations (7.6 across c and 0.00 along c). That is summed over the 2 transitions within about 0.03 eV of the lowest.", "Some polarisation reaches 1 per μm at 1.65 eV, and at 1.87 eV all of them do, a spread of 0.22 eV. By axis, it is first reached at 1.65 eV across c and 1.87 eV along c.", "Up to 9 eV, the mean ε₂, smoothed by 0.1 eV, has peaks of 13 at 3.1 eV, 4.8 at 5.3 eV, 2.6 at 6.8 eV and 2.3 at 7.8 eV.", "Light of 589 nm lies above the direct gap, so the index there is the real part of a complex one, which we haven't tested and which can change fast with the wavelength. The mean index rises by 0.4579 from 656 to 486 nm, for an Abbe number of 5.0, which doesn't count, since the crystal absorbs at or near those wavelengths.", "Sunlight (AM1.5G) offers 29.3 mA/cm² above the band gap of 1.49 eV, of which a film 500 nm thick on a mirror, with no reflection at its front, absorbs 22.9 by direct transitions. With only the radiative loss of a perfect absorber with that gap, a film's efficiency would be 25.0%.", "Spin–orbit coupling, which is left out, narrows the least direct gap by 0.45 eV, and may move the onsets by as much. The absorption at 589 nm could then be much stronger. A solar cell's efficiency could be far from this one."]}, "run_times": {"this_property": ["HSE06 single point with band energies (6 atoms, 64 k-points, bands at 1 k-point): 16 s on 16 vCPUs (AMD EPYC).", "r²SCAN+rVV10 single point with independent-particle optics (6 atoms, 64 k-points, 87 bands, k·p interpolation between the k-points): 29 s on 4 vCPUs (Intel Xeon).", "r²SCAN+rVV10 single point with independent-particle optics (6 atoms, 64 k-points, 1 k-point for the optics, 24 empty bands): 12 s on 4 vCPUs (AMD EPYC).", "Together these used 7.0 vCPU-minutes."]}}